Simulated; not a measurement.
{"formula": "CaMnC", "space_group": "P4/nmm", "property": "band gap", "method": {"name": "HSE06, without phonons or spin–orbit coupling", "program": "dft", "known_error": "In our tests HSE06 closed several narrow gaps, of up to 0.3 eV, and an optical one of 0.75 eV. A zero can also be false where the real crystal has a lower symmetry."}, "notes": ["The remaining notes are on the crystal's structure and ground state.", "r²SCAN+rVV10 can give a metal moments that are too large, or that the real one lacks, and can choose the wrong order."], "values": {"band_gap_eV": 0.0}, "structure": {"origin_choice": 2, "cell": {"a": 3.407, "c": 8.379}, "sites": [["Ca", "2c", 0.25, 0.25, 0.3012], ["Mn", "2a", 0.75, 0.25, 0], ["C", "2c", 0.25, 0.25, 0.874]], "relaxed_in": "r²SCAN+rVV10", "starting_structure": "a calculated one from the Open Quantum Materials Database"}, "ground_state": {"method": "r²SCAN+rVV10", "program": "dft", "energy_above_hull_meV_per_atom": 44, "band_gap_eV": 0.0, "magnetic_order": "antiferromagnetic"}, "run_times": {"this_property": ["HSE06 single point with band energies (12 atoms, 98 k-points, bands at 7 k-points, spin-polarised): 6.2 min on 16 vCPUs (AMD EPYC).", "HSE06 single point (12 atoms, 98 k-points, spin-polarised): 3.4 min on 16 vCPUs (AMD EPYC).", "Together these used 2.5 vCPU-hours."]}}